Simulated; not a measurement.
{"formula": "Hf3TiZn4", "space_group": "P4/mmm", "property": "electric field gradients and quadrupole couplings", "method": {"name": "r²SCAN", "program": "dft", "known_error": "In our tests on 74 crystals, none a known magnet or with a U, 83 quadrupole couplings lay typically 10% from the measured ones, but small ones can be far off, and in four salts with nearly degenerate d orbitals Fe's Mössbauer splittings were mostly 1.6 to 3 times too large."}, "notes": ["The gradients are for atoms at rest. Vzz is the tensor's principal value of largest size. A coupling is the size of eQVzz/h, for the isotope's tabulated quadrupole moment Q (Stone, IAEA, INDC(NDS)-0833, 2021). A site's number counts its element's sites in the structure's order.", "Spin–orbit coupling is left out, which can move the gradients at and beside Hf. In our tests it moved some heavy elements' by next to nothing, and Bi's in Bi₂Se₃ by over half.", "The gradients are those of the magnetic state, whose order, uneven filling of the orbitals or slight distortion can give a site a gradient or an asymmetry that the structure's symmetry forbids. Where it makes a site's atoms differ, the largest is given. An NQR line leaves out the hyperfine field of that order, which would split it."], "caution": "Some of these results are doubtful; see the notes after them.", "values": {"sites": {"Hf1": {"Vzz_1e21_V_per_m2": 1.5, "asymmetry": 0.03, "isotope": "177Hf", "quadrupole_coupling_size_MHz": 122, "highest_NQR_line_MHz": 26.2}, "Hf2": {"Vzz_1e21_V_per_m2": null}, "Ti": {"Vzz_1e21_V_per_m2": -0.53, "asymmetry": 0.78, "isotope": "49Ti", "quadrupole_coupling_size_MHz": 3.17, "highest_NQR_line_MHz": 0.635}, "Zn1": {"Vzz_1e21_V_per_m2": -0.08, "asymmetry": 0.28, "Vzz_axis": "along c", "isotope": "67Zn", "quadrupole_coupling_size_MHz": 0.227, "highest_NQR_line_MHz": 0.067}, "Zn2": {"Vzz_1e21_V_per_m2": -0.2, "asymmetry": 0.45, "Vzz_axis": "along c (towards a neighbouring Zn)", "isotope": "67Zn", "quadrupole_coupling_size_MHz": 0.589, "highest_NQR_line_MHz": 0.17}}}, "structure": {"cell": {"a": 3.239, "c": 12.986}, "sites": [["Hf", "1a", 0, 0, 0], ["Hf", "2g", 0, 0, 0.2567], ["Ti", "1b", 0, 0, 0.5], ["Zn", "2h", 0.5, 0.5, 0.1286], ["Zn", "2h", 0.5, 0.5, 0.3875]], "relaxed_in": "r²SCAN", "starting_structure": "a calculated one from the Alexandria database"}, "ground_state": {"method": "r²SCAN", "program": "dft", "energy_above_hull_meV_per_atom": 20, "magnetic_order": "antiferromagnetic", "kind_of_order_is_decided_in_this_method": false}, "notes_on_the_results": {"notes": ["In 10²¹ V/m², Vzz comes out as −0.08 (asymmetry 0.68) at Hf2. That isn't given as a value, since it changes much with the k-points.", "At Zn1, a coarser mesh of k-points changes the gradient by 10%.", "At Zn2, a coarser mesh of k-points changes the gradient by 6%.", "At Hf1 and Ti, a coarser mesh of k-points may change the gradient by up to a quarter, or by 0.04 × 10²¹ V/m² where it is small.", "The remaining notes are on the crystal's structure and ground state.", "The magnetic order is undecided, since the lowest states are too close to rank with confidence. Only some starts reach its moments, and DFT often gives such a metal moments that the real one lacks, so this one's may not be real."]}, "run_times": {"this_property": ["r²SCAN single point with electric field gradients, 2 runs (16 atoms, spin-polarised): 71 s (320 k-points) and 1.8 min (704 k-points) on 16 vCPUs (AMD EPYC)."]}}